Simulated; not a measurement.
{"formula": "CaNiSn4", "space_group": "Cmcm", "property": "electric field gradients and quadrupole couplings", "method": {"name": "r²SCAN", "program": "our DFT code", "known_error": "In our tests on 74 crystals, 83 quadrupole couplings of various elements lay typically 10% from the measured ones, and within 25% four times in five, though small ones can be far off."}, "notes": ["The gradients are for atoms at rest. Vzz is the tensor's principal value of largest size. A coupling is the size of eQVzz/h, for the isotope's tabulated quadrupole moment Q (Stone, IAEA, INDC(NDS)-0833, 2021). A site's number counts its element's sites in the structure's order.", "Spin–orbit coupling is left out, which can move the gradients at and beside Sn. In our tests it moved some heavy elements' by next to nothing, and Bi's in Bi₂Se₃ by over half.", "The gradient at Ni is less sure than the known error says. In our repeats of gradients over 0.3 × 10²¹ V/m² that passed our other checks, our DFT code's and VASP's sizes differed by over a quarter at 17 of 48 sites of Ni and 12 of 44 of Ir, against 4% of all others.", "The remaining notes are on the crystal's structure and ground state.", "r²SCAN puts grey tin, the reference for Sn, about 0.1 eV per atom too far below white tin, the metal (against the real difference in Mehl et al., arXiv:2010.07168). So a metal's formation energy can be about 0.1 eV too high for each Sn atom, as our fit to measured intermetallics also finds, with a wide scatter. That changes its energy above the hull only where elemental Sn is a competing phase."], "caution": "Some of these results are doubtful; see the notes after them.", "values": {"sites": {"Ca": {"Vzz_1e21_V_per_m2": -1.16, "asymmetry": 1.0, "isotope": "43Ca", "quadrupole_coupling_size_MHz": 1.15, "highest_NQR_line_MHz": 0.22}, "Ni": {"Vzz_1e21_V_per_m2": 0.79, "asymmetry": 0.12, "isotope": "61Ni", "quadrupole_coupling_size_MHz": 3.11, "highest_NQR_line_MHz": 1.56}, "Sn1": {"Vzz_1e21_V_per_m2": -12.1, "asymmetry": 0.88}, "Sn2": {"Vzz_1e21_V_per_m2": 17.9, "asymmetry": 0.03}, "Sn3": {"Vzz_1e21_V_per_m2": -8.67, "asymmetry": 0.12}}}, "structure": {"cell": {"a": 4.224, "b": 21.64, "c": 6.29}, "sites": [["Ca", "4c", 0, 0.3999, 0.25], ["Ni", "4c", 0, 0.6952, 0.25], ["Sn", "4a", 0, 0, 0], ["Sn", "4c", 0, 0.5765, 0.25], ["Sn", "8f", 0, 0.1983, -0.0026]], "relaxed_in": "r²SCAN", "starting_structure": "a calculated one from the Alexandria database"}, "ground_state": {"method": "r²SCAN", "program": "our DFT code", "energy_above_hull_meV_per_atom": 62, "magnetic_order": "none"}, "notes_on_the_results": {"notes": ["At Ni, Sn1, Sn2 and Sn3, a coarser mesh of k-points may change the gradient by up to a quarter, or by 0.04 × 10²¹ V/m² where it is small.", "Where the asymmetry is near 1, Vzz's sign and axis say little.", "The remaining notes are on the crystal's structure and ground state.", "The crystal's relaxation moved far from the starting structure."]}, "run_times": {"this_property": ["Our DFT code, r²SCAN single point with electric field gradients, 2 runs (12 atoms): 12 s (336 k-points) and 17 s (630 k-points) on 16 vCPUs (AMD EPYC)."]}}